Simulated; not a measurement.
{"formula": "La2Cu7Zn2Al", "space_group": "P2/m", "property": "relaxed structure and formation energy", "method": {"name": "r²SCAN", "program": "dft", "known_error": "On alloys and other crystals with few anions or none in our tests, it missed measured formation enthalpies by 0.05 eV per atom and volumes by 1.5% on average. Its competing phases and elements may have used any of our builds. Put on one zero, their energies agreed within 0.13 meV per atom in nine of ten, but about one magnetic run in fifty ended in another state."}, "notes": ["A learned potential took the relaxation's first steps, and DFT finished it. No distortion of lower symmetry was looked for, except any that an order of spins or orbitals brings, so the crystal may be unstable against one.", "The hull is built from a list of measured and predicted phases of these elements, in the same method. Most of those were relaxed by a learned potential and then loosely by DFT, which in a few left the potential's cell as it was.", "In our tests the cohesive energies of 22 transition metals missed by 0.4 eV per atom on average, and a compound carries its elements' errors in proportion.", "The states at the Fermi level are averaged over about 0.1 eV.", "A label such as Cu1 counts that element's sites, in the structure's order.", "The formation energy is relative to double hcp La, fcc Cu, hcp Zn and fcc Al.", "Our list of phases has no other structure of this formula, so none was compared."], "values": {"formation_energy_eV_per_atom": -0.264, "energy_above_hull_meV_per_atom": 2, "cohesive_energy_eV_per_atom": 3.74, "band_gap_eV": 0.0, "states_at_fermi_level_per_eV_per_atom": 0.49, "unenhanced_sommerfeld_coefficient_mJ_per_K2_per_mol_of_atoms": 1.14, "density_g_per_cm3": 7.47, "volume_Å3_per_atom": 16.32, "magnetic_order": "none", "dimensions_of_bonding": 3, "is_polar": false, "nearest_neighbours_Å": {"Cu–Cu": 2.54, "Cu–Al": 2.56, "Cu–Zn": 2.57, "La–Cu": 2.97}, "neighbours": {"La": "12 Cu at 2.97 to 3.35 Å, 4 Zn (2 at 3.32 and 2 at 3.33 Å) and 2 Al at 3.35 Å", "Cu1 and Cu2": "6 Cu at 2.55 to 2.60 Å, 2 Zn at 2.57 to 2.58 Å and 4 La at 3.32 to 3.33 Å [icosahedron]", "Cu3": "4 Cu at 2.54 Å, 2 Al at 2.60 Å, 2 Zn at 2.66 Å and 4 La at 3.35 Å [icosahedron]", "Cu4": "5 Cu (2 at 2.54 and 3 at 2.94 to 3.11 Å), 2 Al at 2.56 Å, 2 Zn at 2.62 Å and 3 La (1 at 3.01, 1 at 3.02 and 1 at 3.06 Å)", "Cu5": "7 Cu (4 at 2.55 and 3 at 2.96 to 3.11 Å), 2 Zn at 2.57 Å and 3 La (1 at 2.97, 1 at 3.02 and 1 at 3.03 Å)", "Zn": "7 Cu at 2.57 to 2.66 Å, 1 Al at 2.66 Å and 4 La (2 at 3.32 and 2 at 3.33 Å) [icosahedron]", "Al": "6 Cu (4 at 2.56 and 2 at 2.60 Å), 2 Zn at 2.66 Å and 4 La at 3.35 Å [icosahedron]"}, "lowest_mixture_of_other_formulas": [{"formula": "LaCu4Al", "space_group": "Cmmm", "share_of_atoms": 0.5, "formation_energy_eV_per_atom": -0.276, "structure_is_from": "the Materials Project"}, {"formula": "La2Cu5Zn5", "space_group": "Pmmm", "share_of_atoms": 0.357, "formation_energy_eV_per_atom": -0.285, "structure_is_from": "Alexandria"}, {"formula": "LaCu5Zn", "space_group": "Pnma", "share_of_atoms": 0.125, "formation_energy_eV_per_atom": -0.18, "structure_is_from": "Alexandria"}, {"formula": "LaCu2", "space_group": "P6/mmm", "share_of_atoms": 0.018, "formation_energy_eV_per_atom": -0.195, "structure_is_from": "the Materials Project"}], "energy_above_that_mixture_meV_per_atom": 2}, "structure": {"cell": {"a": 5.198, "b": 4.144, "c": 9.089, "beta": 90}, "sites": [["La", "2m", 0.2492, 0, 0.248], ["Cu", "1b", 0, 0.5, 0], ["Cu", "1e", 0.5, 0.5, 0], ["Cu", "1f", 0, 0.5, 0.5], ["Cu", "2m", 0.2467, 0, 0.5791], ["Cu", "2m", 0.2496, 0, 0.9215], ["Zn", "2n", 0.2487, 0.5, 0.7552], ["Al", "1h", 0.5, 0.5, 0.5]], "relaxed_in": "r²SCAN", "before_relaxation": {"source": "a calculated one, made by putting other elements into a structure from the Materials Project or the Crystallography Open Database and relaxing it with the learned potential PET-OMat", "space_group": "P2/m", "cell": {"a": 5.265, "b": 4.189, "c": 9.069, "beta": 90.56}, "sites": [["La", "2m", 0.2477, 0, 0.2484], ["Cu", "1b", 0, 0.5, 0], ["Cu", "1e", 0.5, 0.5, 0], ["Cu", "1f", 0, 0.5, 0.5], ["Cu", "2m", 0.2482, 0, 0.5818], ["Cu", "2m", 0.2531, 0, 0.9186], ["Zn", "2n", 0.2498, 0.5, 0.7547], ["Al", "1h", 0.5, 0.5, 0.5]]}}, "notes_on_the_results": {"notes": ["No lower state came from starting with parallel spins."]}, "run_times": {"relaxation_and_ground_state": ["The learned potential PET-MAD, first guess at the structure, which DFT may not use (12 atoms): 10 s on 4 vCPUs (AMD EPYC).", "r²SCAN single point, 2 runs (12 atoms): 15 s (168 k-points, light settings) and 21 s (48 k-points, spin-polarised) on 4 vCPUs (AMD EPYC).", "r²SCAN single point, 3 runs (12 atoms): from 12 s (168 k-points, spin-polarised, light settings) to 17 s (448 k-points) on 16 vCPUs (AMD EPYC), summing to 41 s.", "r²SCAN relaxation (12 atoms, 192 k-points, 5 steps): 19 s on 16 vCPUs (AMD EPYC).", "r²SCAN single point with band energies (12 atoms, 252 k-points, bands at 312 k-points): 22 s on 16 vCPUs (AMD EPYC).", "Together these used 25 vCPU-minutes."]}}